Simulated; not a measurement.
{"formula": "CaY2Ga9", "space_group": "P4/mmm", "property": "optical response and colour of a metal", "method": {"name": "r²SCAN", "program": "dft", "known_error": "In our tests on 21 metals, its reflectance near 633 nm missed the measured one by 4 percentage points in the median, but by 19 to 28 in copper, TiN and AuAl₂, and in an earlier test by 38 in VN."}, "notes": ["The spectrum is that of independent particles, without local fields or spin–orbit coupling. The free electrons' damping isn't calculated, but taken as 0.1 eV. The transitions between bands are smeared by 0.1 eV, and their lifetimes, which would smooth peaks and dips, are left out.", "A reflectance is a flat surface's at normal incidence, and the colour is that of its mirror reflection in daylight. They and ε are means over polarisations. The film is free-standing and has that mean ε, and the sunlight is AM1.5G. The sphere is far smaller than the wavelength, and a value for a range is a mean over photon energy.", "The lowest plasmon is taken as the first energy at which ε₁ rises through zero with an ε₂ under 2, or under 5 if that zero is sharp. The strongest peak of energy loss can lie far higher. Over 8 eV ε₁ often grazes zero, so the plasmon can be many eV wide, and another zero could have counted. Its energy hasn't been tested against measurement."], "values": {"unscreened_plasma_energy_of_free_electrons_eV": 6.72, "polarisation_of_plasmon_and_onset": "none, as they are those of the mean ε", "lowest_plasmon_eV": 13.9, "interband_onset_eV": null, "reflectance_percent": {"450 nm": 75, "550 nm": 76, "633 nm": 75, "650 nm": 75}, "permittivity_at_633_nm": {"ε1": -24, "ε2": 33}, "interband_ε2": {"0.5 eV": 35, "0.75 eV": 30, "1 eV": 43, "1.25 eV": 52, "1.5 eV": 44, "2 eV": 30, "3 eV": 11, "5 eV": 5.3}, "plasmonic_quality_−ε1/ε2_at_633_nm": 0.71, "colour_CIELAB": {"L*": 90, "a*": -1, "b*": 1, "C*": 2}, "sunlight_absorbed_by_an_opaque_piece_percent": 25, "daylight_through_a_10_nm_film_percent": 13, "width_of_hyperbolic_range_eV": 0.0, "absorption_of_a_small_sphere_in_water_um2_per_um3": {"400 to 700 nm": 9.3, "700 to 1350 nm": 2.8}, "mean_interband_ε2_from_800_to_2500_nm": 41}, "structure": {"cell": {"a": 4.26, "c": 12.782}, "sites": [["Ca", "1a", 0, 0, 0], ["Y", "2g", 0, 0, 0.3353], ["Ga", "1c", 0.5, 0.5, 0], ["Ga", "2e", 0, 0.5, 0.5], ["Ga", "2h", 0.5, 0.5, 0.3339], ["Ga", "4i", 0, 0.5, 0.1665]], "relaxed_in": "r²SCAN", "starting_structure": "a calculated one from the Alexandria database"}, "ground_state": {"method": "r²SCAN", "program": "dft", "energy_above_hull_meV_per_atom": 113, "magnetic_order": "none"}, "notes_on_the_results": {"notes": ["With the transitions between bands, the lowest plasmon lies at 13.90 eV, where the mean ε₁ rises through zero and ε₂, with the free electrons' part, is 0.13.", "Up to 8 eV, the mean ε₂ of the transitions between bands has a local peak of 52 at 1.2 eV. It is already over 1 at 0.3 eV, the lowest energy that is looked at, so no onset is given. A clear window, in which it stays under 1 just above the plasmon, is looked for only where the plasmon lies under 5 eV.", "At 633 nm, depending on the polarisation, it reflects 75% across c and 77% along c, a contrast of 2 points.", "The absorption of a small sphere of it in water has no strong, clear peak between 0.5 and 5 eV, but rises to 100 μm² per μm³ by 5 eV. The sphere's plasmon needs ε₁ near −3.5 and a small ε₂."]}, "run_times": {"this_property": ["r²SCAN single point with independent-particle optics (12 atoms, 256 k-points, 128-point k-mesh for the optics, 161 bands, k·p interpolation between the k-points): 94 s on 4 vCPUs (AMD EPYC)."]}}